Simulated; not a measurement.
{"molecule": "PdH", "what": "How palladium monohydride ionises, takes up an electron and breaks into ions, in the gas", "formula": "HPd", "about": "Each species is calculated as one molecule in vacuum, in its lowest form found. Molecules are chosen to fill series, and some have never been made.", "series": ["The ions of MH, in the gas", "The ions of PdX, in the gas", "Ions by the loss of H from MH, in the gas", "Ions by the loss of X from PdX, in the gas"], "method": {"program": "PySCF 2.15.1, with density fitting. Our own code converges most of its orbitals, by direct minimisation, moves the atoms, and does some of its sums in a faster order.", "structures": "Relaxed in ωB97X-D3(BJ) and def2-TZVP (def2-SVP on C and H past 12 atoms), with core potentials beyond Kr, and with diffuse s and p functions for an anion. Differences of its forces gave the harmonic vibrations. Hirshfeld's charges and spins rest on spherical, spin-restricted Hartree–Fock atoms in their ground configurations, with fractional fillings.", "search": "A neutral's shapes, conformers and spins were searched with the learned potential OrbMol-v2, and then with DFT. Each ion was relaxed in its likely spins, first in def2-SVP, from the neutral's structure, from forms that the potential proposed and, with up to 8 atoms, from stretched and bent ones. It's the lowest form that any start reached, even if its bonds changed. Other isomers weren't searched for, and may lie lower.", "energies": "Differences of single points on those structures, with all electrons and scalar relativity (X2C), in x2c-TZVPPall with diffuse s, p and d functions (on H, x2c-TZVPall with a diffuse s). Each electronic state is the lowest found in ωB97X-D3(BJ), and the other methods start from it. Open shells are unrestricted, and so is a singlet where that was found to lower it. The main method is ωB97M-V, whose VV10 term is added after convergence, and B2GP-PLYP is a double hybrid. Each species has the spin that is lowest in ωB97M-V, unless all three other functionals put another lower. PBE0, and r²SCAN more so, tend to spread a hole or an extra electron too widely, which makes such ions too stable. An anion counts only if it holds its electron, in ωB97M-V and at its own structure, since the energy of one that doesn't depends on the basis.", "CCSD(T)": "On BHandHLYP's determinant of the same state, in x2c-QZVPPall with diffuse s to f functions (on H, x2c-TZVPPall with diffuse s and p). The empty orbitals are cut to the natural ones with fillings over about 10⁻⁴, and MP2 adds the rest. The valence is correlated, with the outer core of groups 1 to 12 and the filled d shell of groups 13 and 14. It isn't extrapolated to a complete basis.", "shared_terms": "Every method's value includes the same spin–orbit shift, from two-component X2C with Boettger's screening, in a split-valence basis, with 30% exact and 70% non-collinear Slater exchange, whose spin part is scaled where a transition metal's spin would otherwise change. In tests that scaling itself lowered a state by up to 0.14 eV (2% of an ionisation energy), and which states had it isn't recorded. The shift can also miss much of a degenerate level's lowering, which matters most in small radicals of heavy metals. Adiabatic values and thresholds are for 0 K, with the same unscaled zero-point energies. Vertical ones have none. An affinity is positive where the anion lies below the neutral."}, "checks_against_measurements": ["On 24 measured vertical ionisation energies of transition metals' compounds (d⁰ and d¹⁰ halides and oxides, metallocenes and two carbonyls), ωB97M-V is off by a mean of 0.22 eV (2.3%), which passes the limit of 5% that was set beforehand, as do its trends. It had no case like this one, so this counts as unchecked.", "On 23 measured adiabatic ionisation energies of transition metals' compounds (small oxides, carbonyls, Cp compounds and three monofluorides), ωB97M-V is off by a mean of 0.22 eV (2.9%), which passes the limit of 5% that was set beforehand, as do its trends. It had no case like this one, so this counts as unchecked.", "On 36 measured adiabatic electron affinities of transition metals' compounds (mostly oxides and carbonyls, with only two halides), ωB97M-V is off by a mean of 0.20 eV (9.8%), which passes the limit of 12% that was set beforehand, as do its trends. It had no case like this one, so this counts as unchecked.", "On 14 measured vertical detachment energies (two thirds of them of metal halides' closed-shell anions), ωB97M-V is off by a mean of 0.13 eV (2.7%), but that is too few to judge. It gave no value for 1 more. Its mean signed error is -2.0%, and its largest is 0.22 eV. Its differences between related molecules are 17% off, and 5 of the 5 that are clearly not zero have the right sign. The other methods' mean errors are PBE0-D3(BJ) 11.1% on 14, r²SCAN-D4 15.0% on 14, B2GP-PLYP-D3(BJ) 5.4% on 14, CCSD(T) 1.2% on 14.", "On 16 measured thresholds of dissociative ionisation (of halomethanes, three hydrides and three carbonyls), ωB97M-V is off by a mean of 0.25 eV (2.1%), which passes the limit of 3% that was set beforehand, as do its trends. It had no case like this one, so this counts as unchecked.", "Vertical affinities and the other thresholds have no check of their own."], "check_of_the_search": "120 of these molecules, of up to 25 atoms, were drawn at random and calculated again from other starts, with twice the search. Of 63 main-group ones, 59 kept their ionisation energies and adiabatic affinity within 0.05 eV (about 0.5% of an ionisation energy), and in 1 a value changed by over 0.2 eV or only one search found the ion. Of 57 with a transition metal, 54 kept their ionisation energies and adiabatic affinity within 0.05 eV (about 0.5% of an ionisation energy), and in none a value changed by over 0.2 eV or only one search found the ion.", "check_in_a_second_code": "Psi4 1.11 repeated ωB97M-V's single points for 56 small molecules drawn at random, from its own first guess and with no search for the electronic state. Of 99 adiabatic ionisation energies and affinities, 88 agree within 0.02 eV (about 0.2% of an ionisation energy, or 1% of an affinity), and 9 differ by over 0.1 eV. In 8 of those Psi4's total energies are the higher, as they would be if it stopped in a higher state. The median difference is 0.3 meV. ", "doubts": ["Some of these results are doubtful; see the notes after them."], "ionisation": {"vertical_ionisation_energy": {"eV": {"ωB97M-V": 8.58, "PBE0-D3(BJ)": 8.77, "r²SCAN-D4": 8.88, "B2GP-PLYP-D3(BJ)": 8.64, "CCSD(T)": 8.52}, "agreement": "They agree on its sign, and span 0.36 eV (4% of ωB97M-V's).", "of_which_eV": {"spin–orbit": 0.0}}, "adiabatic_ionisation_energy": {"eV": {"ωB97M-V": 8.54, "PBE0-D3(BJ)": 8.74, "r²SCAN-D4": 8.85, "B2GP-PLYP-D3(BJ)": 8.61, "CCSD(T)": 8.51}, "agreement": "They agree on its sign, and span 0.34 eV (4% of ωB97M-V's).", "of_which_eV": {"zero-point": 0.03, "spin–orbit": 0.0}}, "the_ion's_relaxation_from_the_neutral's_structure_in_ωB97M-V_eV": -0.07, "the_orbital_that_is_emptied_in_ωB97M-V": {"percent_on": {"Pd 4d": 38, "H 1s": 35, "Pd 5s": 16, "beyond the free atoms' filled and partly filled shells": 11}, "rms_radius_Å": 1.5, "without_that_electron_it_is_a": "singlet"}}, "attachment": {"vertical_electron_affinity": {"eV": {"ωB97M-V": 1.0, "PBE0-D3(BJ)": 1.12, "r²SCAN-D4": 1.28, "B2GP-PLYP-D3(BJ)": 1.31, "CCSD(T)": 1.31}, "agreement": "They agree on its sign, and span 0.31 eV (31% of ωB97M-V's).", "of_which_eV": {"spin–orbit": -0.01}}, "adiabatic_electron_affinity": {"eV": {"ωB97M-V": 1.01, "PBE0-D3(BJ)": 1.13, "r²SCAN-D4": 1.29, "B2GP-PLYP-D3(BJ)": 1.32, "CCSD(T)": 1.32}, "agreement": "They agree on its sign, and span 0.31 eV (31% of ωB97M-V's).", "of_which_eV": {"zero-point": 0.01, "spin–orbit": -0.01}}, "anion's_vertical_detachment_energy": {"eV": {"ωB97M-V": 1.0, "PBE0-D3(BJ)": 1.12, "r²SCAN-D4": 1.28, "B2GP-PLYP-D3(BJ)": 1.31, "CCSD(T)": 1.31}, "agreement": "They agree on its sign, and span 0.31 eV (31% of ωB97M-V's).", "of_which_eV": {"spin–orbit": -0.01}}, "the_ion's_relaxation_from_the_neutral's_structure_in_ωB97M-V_eV": 0.0, "the_extra_electron's_orbital_in_the_relaxed_anion_in_ωB97M-V": {"percent_on": {"Pd 4d": 40, "Pd 5s": 37, "H 1s": 15, "beyond the free atoms' filled and partly filled shells": 9}, "rms_radius_Å": 1.9, "without_that_electron_it_is_a": "doublet"}}, "breaking": {"a_threshold_is": "The least energy that an electron has to bring, for two parts at rest in their lowest forms. An ion can appear later than that, since no barrier or rate of breaking is calculated, and attachment happens only at the molecule's resonances, which aren't calculated either. A negative threshold means that the step gives out energy. To break a bond into neutrals or an ion pair, an electron usually has to excite the molecule first, which can take several eV more than the energy given. Only the breaks that are listed were calculated, and another, such as one within a ligand or the loss of H2 or HX, may need less.", "breaks": [{"parts": [{"species": "Pd", "name": "palladium atom", "spins": {"Pd": "singlet", "Pd⁺": "doublet", "Pd⁻": "doublet"}, "in_ωB97M-V_eV": {"adiabatic ionisation energy": 8.28, "adiabatic electron affinity": 0.2}}, {"species": "H", "name": "hydrogen atom", "spins": {"H": "doublet", "H⁺": "singlet", "H⁻": "singlet"}, "in_ωB97M-V_eV": {"adiabatic ionisation energy": 13.45, "adiabatic electron affinity": 0.76}}], "thresholds": [{"bond dissociation energy at 0 K": "PdH → Pd + H", "eV": {"ωB97M-V": 2.14, "PBE0-D3(BJ)": 2.3, "r²SCAN-D4": 2.64, "B2GP-PLYP-D3(BJ)": 2.14, "CCSD(T)": 2.34}, "agreement": "They agree on its sign, and span 0.50 eV (23% of ωB97M-V's).", "of_which_eV": {"zero-point": -0.12, "spin–orbit": 0.02}}, {"dissociative ionisation": "e⁻ + PdH → Pd⁺ + H + 2 e⁻", "eV": {"ωB97M-V": 10.42, "PBE0-D3(BJ)": 10.59, "r²SCAN-D4": 10.96, "B2GP-PLYP-D3(BJ)": 10.46, "CCSD(T)": 10.57}, "agreement": "They agree on its sign, and span 0.54 eV (5% of ωB97M-V's).", "of_which_eV": {"zero-point": -0.12, "spin–orbit": -0.13}, "dissociation_energy_of_PdH⁺_into_these_in_ωB97M-V_eV": 1.88}, {"dissociative ionisation": "e⁻ + PdH → Pd + H⁺ + 2 e⁻", "eV": {"ωB97M-V": 15.59, "PBE0-D3(BJ)": 15.94, "r²SCAN-D4": 16.24, "B2GP-PLYP-D3(BJ)": 15.72, "CCSD(T)": 15.94}, "agreement": "They agree on its sign, and span 0.65 eV (4% of ωB97M-V's).", "of_which_eV": {"zero-point": -0.12, "spin–orbit": 0.02}, "dissociation_energy_of_PdH⁺_into_these_in_ωB97M-V_eV": 7.05}, {"dissociative attachment": "e⁻ + PdH → Pd⁻ + H", "eV": {"ωB97M-V": 1.94, "PBE0-D3(BJ)": 1.73, "r²SCAN-D4": 1.86, "B2GP-PLYP-D3(BJ)": 1.69, "CCSD(T)": 1.79}, "agreement": "They agree on its sign, and span 0.25 eV (13% of ωB97M-V's).", "of_which_eV": {"zero-point": -0.12, "spin–orbit": 0.02}, "dissociation_energy_of_PdH⁻_into_these_in_ωB97M-V_eV": 2.95}, {"dissociative attachment": "e⁻ + PdH → Pd + H⁻", "eV": {"ωB97M-V": 1.38, "PBE0-D3(BJ)": 1.72, "r²SCAN-D4": 1.96, "B2GP-PLYP-D3(BJ)": 1.64, "CCSD(T)": 1.62}, "agreement": "They agree on its sign, and span 0.58 eV (42% of ωB97M-V's).", "of_which_eV": {"zero-point": -0.12, "spin–orbit": 0.02}, "dissociation_energy_of_PdH⁻_into_these_in_ωB97M-V_eV": 2.38}, {"ion pair": "e⁻ + PdH → Pd⁺ + H⁻ + e⁻", "eV": {"ωB97M-V": 9.66, "PBE0-D3(BJ)": 10.0, "r²SCAN-D4": 10.28, "B2GP-PLYP-D3(BJ)": 9.95, "CCSD(T)": 9.85}, "agreement": "They agree on its sign, and span 0.62 eV (6% of ωB97M-V's).", "of_which_eV": {"zero-point": -0.12, "spin–orbit": -0.13}}]}], "notes": ["In ωB97M-V the lowest dissociative ionisation here is e⁻ + PdH → Pd⁺ + H + 2 e⁻, at 10.42 eV. It's the lowest in the other methods too.", "In ωB97M-V the lowest dissociative attachment here is e⁻ + PdH → Pd + H⁻, at 1.38 eV. Another is lower in r²SCAN-D4."]}, "structures": [{"species": "PdH", "spin": "doublet", "⟨S²⟩_in_ωB97M-V": 0.75, "spins_relaxed": ["doublet", "quartet"], "starts_relaxed": {"by the learned potential": 14, "by DFT": 6}, "in_ωB97X-D3(BJ)": {"parts": [{"part": "Pd", "count": 1, "Hirshfeld_charge_e": 0.19, "Hirshfeld_spin": 0.85}, {"part": "H", "count": 1, "distances_Å": {"Pd–H": 1.546}, "Hirshfeld_charge_e": -0.19, "Hirshfeld_spin": 0.15}], "zero_point_energy_eV": 0.123, "harmonic_wavenumbers_cm⁻¹": "1981", "atoms_Å": "Pd 0.000 0.000 0.000; H -1.305 0.315 0.766"}}, {"species": "PdH⁺", "spin": "singlet", "spins_relaxed": ["singlet", "triplet"], "starts_relaxed": {"by DFT": 5}, "in_ωB97X-D3(BJ)": {"parts": [{"part": "Pd", "count": 1, "Hirshfeld_charge_e": 0.91}, {"part": "H", "count": 1, "distances_Å": {"Pd–H": 1.458}, "Hirshfeld_charge_e": 0.09}], "zero_point_energy_eV": 0.149, "harmonic_wavenumbers_cm⁻¹": "2402", "atoms_Å": "Pd 0.000 0.000 0.000; H -1.240 0.252 0.724"}}, {"species": "PdH⁻", "spin": "singlet", "spins_relaxed": ["singlet", "triplet"], "starts_relaxed": {"by DFT": 5}, "in_ωB97X-D3(BJ)": {"parts": [{"part": "Pd", "count": 1, "Hirshfeld_charge_e": -0.6}, {"part": "H", "count": 1, "distances_Å": {"Pd–H": 1.554}, "Hirshfeld_charge_e": -0.4}], "zero_point_energy_eV": 0.113, "harmonic_wavenumbers_cm⁻¹": "1830", "atoms_Å": "Pd 0.000 0.000 0.000; H -1.322 0.268 0.772"}}], "notes_on_the_results": {"doubts": ["The spin–orbit shift, which is only rough for a transition metal's ions, is 0.13 eV for e⁻ + PdH → Pd⁺ + H⁻ + e⁻ (and over 0.1 eV for 1 more threshold)."]}, "run_times": ["search over shapes, conformers and spins, with the learned potential OrbMol-v2 (2 atoms): 9 s on 4 vCPUs (AMD EPYC).", "ωB97X-D3(BJ) relaxations of a neutral species, with its vibrations, and its single points in four functionals and with spin–orbit coupling, and its ions at that structure, its Hartree–Fock orbitals and its dipole in small fields, in PySCF, 3 runs (1 to 2 atoms): 6 to 64 s each on 4 vCPUs (AMD EPYC).", "CCSD(T) in a quadruple-zeta basis, in PySCF, 9 runs (1 to 2 atoms): 4 to 94 s each on 4 vCPUs (AMD EPYC).", "ωB97X-D3(BJ) relaxations of a cation, with its vibrations, and its single points in four functionals and with spin–orbit coupling, in PySCF, 3 runs (1 to 2 atoms): 4 to 54 s each on 4 vCPUs (AMD EPYC).", "ωB97X-D3(BJ) relaxations of an anion, with its vibrations, and its single points in four functionals and with spin–orbit coupling, in PySCF, 3 runs (1 to 2 atoms): 4 to 66 s each on 4 vCPUs (AMD EPYC)."]}